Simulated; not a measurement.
{"formula": "ScSiTe3", "space_group": "P-31m", "property": "spin–orbit splittings at the band edges", "method": {"name": "r²SCAN with spin–orbit coupling", "program": "dft", "known_error": "In our tests on 11 semiconductors with no atom heavier than tellurium, r²SCAN's split-off energies were typically 5% under the measured ones (in Carrier and Wei, arXiv:cond-mat/0403409), while its gaps are usually too narrow, and its spin splittings have had only one test against measurement (Sakano et al., arXiv:1205.3005)."}, "notes": ["The bands, and so the gap, were made self-consistent with spin–orbit coupling, with no atom moved.", "The crystal has an inversion, which with time reversal keeps every level twofold, so no band's spins are split.", "Coordinates of k are in the reciprocal axes of the conventional cell.", "The remaining notes are on the crystal's structure and ground state.", "Without spin–orbit coupling, a narrow gap in r²SCAN+rVV10 of a compound of Sb, Te, Hg or Tl can be too wide as well as too narrow.", "With spin–orbit coupling a gap in r²SCAN+rVV10 is usually too narrow, so it needn't be nearer the real one than the gap without."], "structure": {"cell": {"a": 7.023, "c": 7.161}, "sites": [["Sc", "2c", "1/3", "2/3", 0], ["Si", "2e", 0, 0, 0.1596], ["Te", "6k", 0.3433, 0, 0.2591]], "relaxed_in": "r²SCAN+rVV10", "starting_structure": "a guess, made by putting other elements into another crystal's structure, and relaxing or resizing it with learned potentials"}, "values": {"r²SCAN_gap_without_the_coupling_eV": 0.83, "r²SCAN_gap_with_the_coupling_eV": 0.59, "valence_top_at": "Γ", "conduction_bottom_at": "near k = (0.67, −0.33, 0.1)", "valence_split_off_energy_eV": 0.8, "valence_spin_splitting_meV": 0, "valence_spin_splitting_coefficient_α_eV_Å": 0, "conduction_spin_splitting_meV": 0, "conduction_spin_splitting_coefficient_α_eV_Å": 0}, "ground_state": {"method": "r²SCAN+rVV10", "program": "dft", "energy_above_hull_meV_per_atom": 0, "magnetic_order": "none"}, "notes_on_the_results": {"notes": ["Without the coupling, the valence edge at Γ has three levels within 138 meV. With it, the second pair of levels there lies 74 meV lower than the first, and the third 844 meV lower. That fits one threefold level which the crystal field has split, with a split-off energy of 799 meV, though the levels' orbitals weren't examined.", "Without the coupling, the conduction edge isn't a threefold level that lies clear of the other bands, so it gets no split-off energy."]}, "run_times": {"this_property": ["r²SCAN single point, 2 runs (10 atoms): 7 s (4×4×4 k-mesh) and 9 s (150 k-points) on 4 vCPUs (AMD EPYC).", "r²SCAN single point with band energies (10 atoms, 81 k-points, bands at 66 k-points): 6 s on 16 vCPUs (AMD EPYC).", "r²SCAN single point with band energies, 3 runs (10 atoms, 81 k-points): from 13 s (bands at 35 k-points) to 23 s (bands at 12 k-points) on 4 vCPUs (AMD EPYC), summing to 51 s.", "r²SCAN+SOC single point with band energies (10 atoms, 4×4×4 k-mesh, with a search for the band edges): 1.7 min on 16 vCPUs (AMD EPYC).", "Together these used 33 vCPU-minutes."]}}